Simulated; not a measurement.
{"material": "amorphous SiO₂/largely crystalline HfO₂ with an oxide layer of 75% Pa and 25% Eu", "family": "dipole layers between amorphous silica and largely crystalline hafnia", "design": {"dopant": "Pa", "codopant": "Eu", "share": 25}, "added_cations_1e14_per_cm2": {"Eu": 1.81, "Pa": 5.44}, "method": "Learned potentials made this structure. NEP89 quenched the two films, and PET-MAD relaxed them, and then, with every mass set to 25 u, melted the middle of the stack at 5000 K, held it at 3200 K for 4.5 ps, cooled it to 1400 K in 9 ps and then to 100 K, and relaxed it. r²SCAN in VASP at 420 eV (PAW, Γ point, dipole correction) then relaxed it for up to 12 steps, towards 0.12 eV/Å. Atoms tagged 0 stayed where the potentials put them, and those tagged 2 moved as one body. A threshold shift is the vacuum step of a blank, which is the same stack with a layer of HfO₂, less this stack's. The learned potential is poor for open 4f shells, so it melted Y in place of Eu, and only the DFT relaxation tells the two apart. There Eu is trivalent, with its 4f electrons held in the core, so their levels are left out of the gap. Our DFT code has no PAW file of Eu, Gd or Yb with 4f in the core, so VASP calculated these cells. The undoped ones are our DFT code's.", "check_against_measurements": "This method missed its check: for six elements, differences between mean shifts were 0.32 V off, where 0.25 was allowed and predicting no change gives 0.44. That supports a large change's direction, and not its size. The other quantities are unchecked. No measured shift was compared for Eu. No measured shift was compared for Pa.", "limits": "There is no silicon channel, gate metal or fixed charge, and the layer was put at the interface by hand. The potentials have no explicit long-range electrostatics. PET-MAD's energies favour large dipoles more than r²SCAN's do, so it probably exaggerates differences between layers. The slab's free faces can set its gap. The melt's height is fixed by an assumed volume for each oxide, which the added thickness mostly repeats.", "note": "This is one small glass. Its step scatters from glass to glass by 0.6 to 1.2 V, depending on the layer, so only the mean of many is a prediction. A state's shares are of its weight inside VASP's PAW spheres, and another division would give other shares.", "zero_of_the_shifts": "The blank only adds HfO₂ to HfO₂, which should shift nothing, yet its vacuum step lies 0.26 ± 0.05 V from that of the stack with no layer, for an unknown cause. So the zero of these shifts is unsure by about that much, and those from the blank were mostly more negative than the measured ones.", "threshold_shift_of_all_cells_V": {"mean": -0.34, "standard_error": 0.055, "cells": 128, "mean_from_the_stack_with_no_layer": -0.075}, "r2SCAN": {"vacuum_step_hafnia_less_silica_eV": -1.022, "slab_gap_eV": 2.954, "highest_filled_state_shares": {"O": 0.94, "Si": 0.0, "Hf": 0.05, "Pa": 0.0, "Eu": 0.0}, "lowest_empty_state_shares": {"O": 0.01, "Si": 0.0, "Hf": 0.0, "Pa": 0.98, "Eu": 0.0}, "threshold_shift_V": -0.807, "largest_force_left_eV_per_angstrom": 0.309, "dopants": {"Eu": {"effective_coordination_number": 5.78, "oxygen_bond_angstrom": 2.311, "share_of_its_oxygens_on_Si": 0.17, "share_of_its_oxygens_on_Hf": 0.67}, "Pa": {"effective_coordination_number": 5.38, "oxygen_bond_angstrom": 2.186, "share_of_its_oxygens_on_Si": 0.33, "share_of_its_oxygens_on_Hf": 0.33}}, "Si_O_Si_bridges": 44, "oxygens_on_one_Si": 8, "O_O_bonds": 0}, "structure_from_the_learned_potentials": {"cell_angstrom": [10.5, 10.5, 29.0], "elements": "O O Si O O Si O O O O Si Si O Si O O Si Si Si O Si O O O Si Si O O O O Si Si O O O O Si O O O O O Si O Si Si O Si O O O O Si O O O O O O O O Si O Si Si Si O O Si O O O O O Hf O O O O O O Hf Hf Hf Hf O Hf Hf O O O O O O O Hf O Hf O O O O O O Hf O Hf Hf O O Hf O Hf O O O O O Hf Hf Hf O O Hf O O O Hf O O O Hf Hf O O Hf O O O O Hf Hf O O O Pa O Pa Eu O O O Pa O O Pa Pa O Eu O Pa O O O O O O O O O", "tags": "10011100110111100111001010010100011010000001010000110001011001111111010121122121211112211111222221211221122211222122111111112222111221221211222211111111111111111111111111", "positions_angstrom": [[7.036, 3.515, 14.628], [4.109, 6.675, 7.156], [1.584, 4.051, 7.679], [9.523, 9.879, 11.595], [6.865, 5.667, 11.026], [1.572, 4.607, 10.94], [2.352, 7.379, 5.402], [8.678, 5.124, 7.296], [3.878, 1.931, 9.896], [9.034, 3.691, 9.431], [1.629, 8.667, 6.123], [6.708, 6.861, 12.112], [9.25, 9.206, 14.068], [1.133, 9.33, 9.029], [6.374, 6.177, 13.595], [1.655, 8.47, 7.749], [7.398, 9.168, 8.212], [1.645, 7.642, 11.491], [9.069, 10.334, 10.12], [4.511, 4.45, 10.532], [3.836, 0.393, 5.981], [2.869, 3.189, 7.211], [8.125, 7.664, 12.198], [0.127, 3.354, 7.515], [5.059, 5.881, 14.671], [7.943, 5.652, 5.932], [7.91, 9.407, 5.112], [10.215, 10.127, 8.993], [6.96, 10.434, 7.292], [0.955, 8.206, 10.154], [5.672, 6.67, 7.575], [6.789, 10.482, 5.671], [5.194, 10.15, 5.431], [2.176, 0.005, 9.35], [2.954, 8.52, 11.816], [5.534, 3.272, 6.337], [9.39, 8.594, 12.588], [0.074, 8.82, 5.635], [6.182, 8.06, 8.271], [6.534, 6.389, 6.244], [7.602, 4.289, 5.06], [2.514, 9.981, 5.729], [3.943, 3.288, 5.981], [4.554, 9.878, 10.09], [9.007, 8.393, 5.838], [4.496, 9.08, 11.547], [3.984, 0.674, 7.586], [2.973, 6.073, 6.15], [8.116, 2.613, 6.962], [3.692, 1.853, 5.227], [9.484, 3.692, 15.382], [0.309, 4.502, 11.945], [9.042, 3.619, 7.81], [3.614, 4.779, 5.327], [7.008, 1.477, 5.026], [2.108, 6.125, 11.244], [8.846, 6.849, 5.285], [1.621, 4.332, 9.329], [9.426, 5.967, 14.114], [8.65, 8.45, 7.436], [5.913, 5.393, 8.543], [3.712, 0.483, 9.206], [8.523, 1.318, 10.107], [8.148, 2.833, 10.485], [3.993, 3.013, 11.093], [6.005, 4.741, 10.016], [5.682, 9.574, 16.355], [4.9, 2.438, 12.291], [7.038, 2.917, 5.796], [7.782, 9.443, 9.723], [1.665, 5.462, 6.901], [6.653, 3.248, 10.007], [0.451, 6.0, 23.967], [9.147, 7.816, 18.513], [2.755, 4.212, 19.869], [8.092, 7.742, 21.958], [5.371, 0.746, 22.153], [6.69, 9.523, 20.05], [8.136, 2.49, 23.913], [1.203, 7.788, 18.204], [0.446, 2.501, 23.972], [2.548, 0.768, 19.786], [2.672, 7.745, 19.719], [5.355, 2.554, 18.571], [5.361, 5.986, 18.45], [0.444, 9.503, 23.974], [6.844, 4.241, 23.54], [7.748, 7.76, 19.916], [9.247, 9.527, 20.351], [4.038, 4.304, 18.369], [0.408, 7.851, 12.608], [6.71, 2.533, 20.108], [8.092, 4.239, 21.955], [8.136, 9.487, 23.919], [5.371, 4.246, 22.15], [1.594, 7.752, 23.544], [0.121, 0.748, 22.156], [10.476, 9.487, 18.612], [2.841, 7.758, 21.958], [4.013, 2.445, 20.281], [9.401, 4.344, 18.302], [8.091, 0.738, 21.96], [5.371, 7.749, 22.152], [9.218, 2.469, 20.267], [2.78, 1.516, 16.596], [0.119, 7.751, 22.158], [4.256, 2.497, 22.439], [6.842, 7.742, 23.543], [10.093, 6.205, 16.567], [9.143, 0.564, 18.31], [1.592, 0.751, 23.548], [8.141, 5.986, 23.913], [9.507, 2.496, 22.442], [6.616, 4.177, 18.172], [5.695, 2.494, 23.967], [2.887, 9.503, 23.918], [6.713, 5.939, 19.978], [6.459, 0.796, 18.27], [7.968, 4.178, 19.814], [10.348, 6.178, 18.602], [7.868, 0.788, 19.867], [1.588, 2.632, 19.35], [1.334, 0.543, 17.852], [5.32, 9.473, 18.498], [2.842, 4.249, 21.954], [2.892, 6.001, 23.908], [2.889, 2.504, 23.916], [9.509, 5.995, 22.441], [4.675, 2.465, 16.524], [1.515, 5.788, 19.689], [4.023, 6.068, 20.265], [9.505, 9.498, 22.445], [6.84, 0.741, 23.545], [3.983, 9.506, 20.2], [5.698, 5.995, 23.964], [4.259, 5.998, 22.436], [2.531, 3.46, 11.669], [0.121, 4.246, 22.156], [1.966, 8.978, 15.208], [1.474, 9.553, 20.026], [1.596, 4.249, 23.542], [4.254, 9.498, 22.443], [5.694, 9.494, 23.971], [2.842, 0.755, 21.961], [9.226, 5.993, 20.332], [7.906, 9.633, 15.998], [4.011, 7.729, 18.24], [0.501, 7.687, 15.291], [10.334, 2.384, 17.751], [6.812, 0.836, 14.357], [4.123, 7.138, 14.573], [3.874, 0.761, 18.254], [8.624, 1.975, 13.987], [1.611, 5.857, 14.628], [5.834, 5.75, 16.138], [5.144, 2.395, 14.396], [8.091, 5.424, 15.498], [5.513, 7.793, 11.535], [4.142, 9.238, 14.732], [3.4, 0.974, 14.831], [0.816, 4.129, 14.069], [4.834, 9.939, 12.836], [0.239, 2.238, 13.588], [6.492, 7.771, 18.26], [8.308, 2.937, 12.084], [7.773, 7.653, 15.695], [9.976, 9.174, 16.549], [8.986, 1.063, 15.802], [4.383, 4.439, 14.318], [1.5, 2.947, 16.246]]}, "structure_after_r2SCAN": {"cell_angstrom": [10.5, 10.5, 29.0], "elements": "O O Si O O Si O O O O Si Si O Si O O Si Si Si O Si O O O Si Si O O O O Si Si O O O O Si O O O O O Si O Si Si O Si O O O O Si O O O O O O O O Si O Si Si Si O O Si O O O O O Hf O O O O O O Hf Hf Hf Hf O Hf Hf O O O O O O O Hf O Hf O O O O O O Hf O Hf Hf O O Hf O Hf O O O O O Hf Hf Hf O O Hf O O O Hf O O O Hf Hf O O Hf O O O O Hf Hf O O O Pa O Pa Eu O O O Pa O O Pa Pa O Eu O Pa O O O O O O O O O", "tags": "10011100110111100111001010010100011010000001010000110001011001111111010121122121211112211111222221211221122211222122111111112222111221221211222211111111111111111111111111", "positions_angstrom": [[7.095, 3.524, 14.584], [4.109, 6.675, 7.156], [1.584, 4.051, 7.679], [9.571, 9.869, 11.555], [6.955, 5.62, 10.975], [1.607, 4.651, 10.918], [2.352, 7.379, 5.402], [8.678, 5.124, 7.296], [3.874, 1.932, 9.898], [9.041, 3.718, 9.42], [1.629, 8.667, 6.123], [6.749, 6.869, 11.987], [9.256, 9.327, 14.018], [1.141, 9.344, 9.016], [6.404, 6.19, 13.494], [1.655, 8.47, 7.749], [7.398, 9.168, 8.212], [1.709, 7.692, 11.466], [9.088, 10.334, 10.1], [4.562, 4.449, 10.543], [3.836, 0.393, 5.981], [2.869, 3.189, 7.211], [8.115, 7.751, 12.047], [0.127, 3.354, 7.515], [5.013, 5.847, 14.512], [7.943, 5.652, 5.932], [7.91, 9.407, 5.112], [10.217, 10.121, 8.956], [6.96, 10.434, 7.292], [0.985, 8.217, 10.14], [5.672, 6.67, 7.575], [6.789, 10.482, 5.671], [5.194, 10.15, 5.431], [2.18, 0.017, 9.357], [3.024, 8.576, 11.787], [5.534, 3.272, 6.337], [9.404, 8.6, 12.578], [0.074, 8.82, 5.635], [6.182, 8.06, 8.271], [6.534, 6.389, 6.244], [7.602, 4.289, 5.06], [2.514, 9.981, 5.729], [3.943, 3.288, 5.981], [4.591, 9.87, 10.005], [9.007, 8.393, 5.838], [4.583, 9.063, 11.441], [3.984, 0.674, 7.586], [2.973, 6.073, 6.15], [8.116, 2.613, 6.962], [3.692, 1.853, 5.227], [9.684, 4.073, 14.722], [0.41, 4.526, 11.997], [9.042, 3.619, 7.81], [3.614, 4.779, 5.327], [7.008, 1.477, 5.026], [2.16, 6.167, 11.218], [8.846, 6.849, 5.285], [1.64, 4.345, 9.324], [9.311, 6.688, 14.006], [8.65, 8.45, 7.436], [5.913, 5.393, 8.543], [3.716, 0.49, 9.189], [8.577, 1.331, 10.092], [8.155, 2.832, 10.432], [4.039, 3.01, 11.085], [6.044, 4.718, 9.986], [5.721, 9.646, 16.219], [4.941, 2.427, 12.28], [7.038, 2.917, 5.796], [7.778, 9.474, 9.716], [1.665, 5.462, 6.901], [6.657, 3.21, 9.931], [0.425, 6.006, 23.719], [9.101, 7.813, 18.339], [2.718, 4.207, 19.649], [8.065, 7.747, 21.71], [5.345, 0.752, 21.905], [6.65, 9.534, 19.841], [8.11, 2.495, 23.665], [1.146, 7.787, 18.0], [0.42, 2.506, 23.724], [2.498, 0.745, 19.592], [2.637, 7.741, 19.499], [5.295, 2.585, 18.378], [5.302, 5.991, 18.231], [0.418, 9.508, 23.725], [6.817, 4.246, 23.292], [7.685, 7.757, 19.699], [9.217, 9.563, 20.137], [3.985, 4.318, 18.146], [0.502, 7.965, 12.599], [6.684, 2.549, 19.896], [8.065, 4.244, 21.707], [8.109, 9.492, 23.67], [5.344, 4.251, 21.902], [1.567, 7.757, 23.296], [0.095, 0.754, 21.908], [10.439, 9.454, 18.446], [2.815, 7.763, 21.709], [3.992, 2.438, 20.038], [9.29, 4.412, 18.018], [8.065, 0.743, 21.712], [5.344, 7.755, 21.904], [9.194, 2.432, 19.911], [2.716, 1.294, 16.352], [0.092, 7.756, 21.909], [4.229, 2.502, 22.191], [6.816, 7.747, 23.295], [10.016, 6.323, 16.379], [8.941, 0.383, 18.014], [1.565, 0.756, 23.299], [8.114, 5.991, 23.665], [9.48, 2.501, 22.194], [6.534, 4.172, 17.974], [5.668, 2.5, 23.719], [2.861, 9.508, 23.67], [6.687, 5.926, 19.743], [6.363, 0.825, 18.091], [7.899, 4.196, 19.567], [10.291, 6.178, 18.4], [7.783, 0.778, 19.646], [1.555, 2.617, 19.248], [1.237, 0.53, 17.746], [5.264, 9.474, 18.32], [2.816, 4.254, 21.706], [2.866, 6.006, 23.66], [2.863, 2.51, 23.668], [9.482, 6.0, 22.193], [4.554, 2.381, 16.383], [1.483, 5.764, 19.414], [3.983, 6.077, 20.028], [9.478, 9.503, 22.196], [6.814, 0.746, 23.296], [3.95, 9.488, 19.995], [5.672, 6.0, 23.716], [4.233, 6.003, 22.188], [2.581, 3.5, 11.661], [0.094, 4.251, 21.908], [2.074, 9.184, 15.356], [1.448, 9.521, 19.839], [1.57, 4.254, 23.294], [4.228, 9.504, 22.195], [5.667, 9.5, 23.723], [2.815, 0.76, 21.713], [9.198, 5.975, 20.108], [7.954, 9.886, 15.905], [3.936, 7.747, 18.001], [0.586, 7.813, 15.182], [10.271, 2.348, 17.699], [7.06, 0.856, 14.389], [4.047, 7.068, 14.273], [3.772, 0.647, 18.026], [8.814, 2.222, 13.908], [1.536, 5.894, 14.565], [5.761, 5.83, 15.984], [5.276, 2.354, 14.366], [8.141, 5.772, 15.288], [5.517, 7.716, 11.373], [4.231, 9.188, 14.589], [3.506, 1.026, 14.556], [1.299, 3.963, 13.974], [5.055, 9.902, 12.702], [0.474, 2.17, 13.522], [6.396, 7.768, 18.111], [8.325, 3.029, 12.007], [7.704, 7.825, 15.668], [10.006, 9.224, 16.389], [9.203, 1.4, 15.742], [4.345, 4.381, 14.203], [1.562, 2.841, 16.092]]}, "run_times": ["melt and quench of 2 cells with the learned potential PET-MAD, 64 runs (170 atoms): 2,748 to 5,863 s each on 4 vCPUs (AMD EPYC, Intel Xeon).", "r²SCAN relaxation in VASP, 128 runs (170 atoms): 1,240 to 6,112 s each on 16 vCPUs (AMD EPYC, Intel Xeon).", "HSE06 single point in VASP, 4 runs (170 atoms): 1,778 to 3,280 s each on 16 vCPUs (AMD EPYC)."]}